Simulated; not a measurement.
{"title": "PH₂* → PH* + H*, at the two atoms of one dimer (Si–PH₂ and Si–H) on Si₀.₅Ge₀.₅(001)-2×1, strained to the lattice of Si (−2.0%)", "sort": "decomposition of an adsorbed fragment", "process": "epitaxy on Si₀.₅Ge₀.₅ from the vapour, or its doping, pretreatment or contamination", "equation": "PH₂* → PH* + H*", "surface": "Si₀.₅Ge₀.₅(001)-2×1, strained to the lattice of Si (−2.0%): rows of dimers, eight to a cell. It is clean but for the reacting site. The site is the two atoms of one dimer (Si and Si), of which the first bears PH₂ and the second H. In the equation, * marks a group on the surface.", "series": [{"series": "decomposition of an adsorbed fragment, as the crystal changes (reaction: PH₂* → PH* + H*; face: (001)-2×1; cover of the other sites: none; other atom's group: H; strain: that of growth on Si; at the two atoms of one dimer (Si–PH₂ and Si–H))", "what_changes": "the crystal", "here": "Si₀.₅Ge₀.₅"}, {"series": "decomposition of an adsorbed fragment, as the reaction changes (crystal: Si₀.₅Ge₀.₅; face: (001)-2×1; cover of the other sites: none; site: the two atoms of one dimer; other atom's group: H; strain: that of growth on Si)", "what_changes": "the reaction", "here": "PH₂* → PH* + H*, at the two atoms of one dimer (Si–PH₂ and Si–H)"}], "method": {"slab": "The slab has 7 atomic layers, and was built, before its strain, at the weighted mean of the r²SCAN+rVV10 lattice constants of Si and Ge. Its atoms are in one fixed random arrangement, apart from the site's, and other arrangements would give other values. Its lowest two layers are held, as is the underside's ending of H. The top's reconstruction and cover were chosen, and weren't tested against others. For this record DFT relaxed all but the 64 held atoms of the slab's 148 (Ge₅₅Si₅₇PH₃₅), in a periodic cell of 15.37 by 15.37 Å at 90° (2.36 nm²) that is 25 Å high.", "dft": "Plane-wave PAW DFT in our DFT code, with a cutoff of 510 eV (around which the plane waves fade out), the single k-point (0.25, 0.25), Gaussian smearing of 0.02 eV and a dipole correction. Structures were converged on r²SCAN+rVV10's own forces, to 0.03 eV/Å unless a doubt says otherwise, by our optimiser, in which a learned potential only chooses the next point. Each energy is then a single point with a search for lower electronic states, magnetic ones included. The values in HSE06-D3(BJ), rev-vdW-DF2 and RPBE are such single points on r²SCAN+rVV10's structures, and not those methods' own minima or saddles. RPBE has no dispersion term, so can put a state that dispersion binds, as it does a large adsorbed molecule, far too high.", "search": "Paths were searched with the potential PET-MAD (PET-MAD-S 1.6, learned from r²SCAN without spin), with D3(BJ) added. From 16 choices of reacting atoms it relaxed 110 poses with the bonds half made, tried to climb from 17 of them to saddles, and drove the bonds from 10 other starts, and found 19 paths, repeats included. The choices were of these sorts: the group's H moves to a surface Ge atom that is two bonds from its site, and its P atom bonds to a surface Si atom that is bonded to its site; the group's H moves to a surface Ge atom that is two bonds from its site, and its P atom bonds to a surface Si atom that is two bonds from its site; the group's H moves to a surface Ge atom that is two bonds from its site, and its P atom bonds to a surface Si atom that is three or more bonds from its site; the group's H moves to a surface Ge atom that is two bonds from its site, and its P atom bonds to a surface Ge atom that is three or more bonds from its site; the group's H moves to a surface Si atom that is two bonds from its site, and its P atom bonds to a surface Si atom that is bonded to its site; the group's H moves to a surface Si atom that is two bonds from its site, and its P atom bonds to a surface Ge atom that is two bonds from its site; the group's H moves to a surface Si atom that is two bonds from its site, and its P atom bonds to a surface Si atom that is three or more bonds from its site; the group's H moves to a surface Si atom that is two bonds from its site, and its P atom bonds to a surface Ge atom that is three or more bonds from its site; and 8 more. 4 of the lowest paths were then tried in DFT. The record gives one that runs downhill from the gas if there is one, and otherwise the lowest, preferring those without side reactions. Each saddle has a negative curvature in DFT, and was followed down on both sides. A lower path, or another reaction altogether, may exist.", "zero_point_terms": "They are harmonic, from the vibrations of 13 atoms at and around the reacting bonds, with all the others held. Each is for r²SCAN+rVV10's own states, and needn't suit a method whose value is between others.", "warnings": "The optimiser's points go through the program's interface for dynamics, which can warn of a trajectory's energy whenever the search jumps to an unrelated structure. A real change of electronic state at a given structure shows against its single point, and is then listed as a doubt."}, "known_errors": ["This sort of step missed our check against measurements. Against a barrier that we estimated from the measured lifetime of SiH₃ on Si(001) and an assumed prefactor, with zero-point terms added and the lowest of our mechanisms, r²SCAN+rVV10 was 0.34 eV too low (36% of its size). On the same structures the error was 0.34 eV (37%) in HSE06-D3(BJ), 0.53 eV (56%) in rev-vdW-DF2, 0.40 eV (43%) in RPBE.", "In 94 random steps of this kind, a second search with two to four times the tries found a path more than 0.1 eV lower, or one with no barrier, in 6, where barriers averaged 1.0 eV. Six slower ones hadn't ended, and neither search can find a mechanism that wasn't among its routes.", "On our structures, mostly of non-metals, VASP's single points repeated 133 of r²SCAN+rVV10's barriers to 0.008 eV on average (1% of their mean size), and 159 reaction energies to 0.012 eV (1%). A finer k-mesh moved such values by under 0.01 eV on average (under 1%), and by 0.17 eV at most.", "Energies are electronic ones, extrapolated to no smearing, with no zero-point, thermal or entropy terms and no spin–orbit coupling. They hold for this slab and coverage, and the slab's size wasn't varied for this case."], "doubts": ["Some of these results are doubtful; see the notes after them."], "reacting_bonds": {"site_and_mechanism": "the group's H moves to a surface Si atom that is two bonds from its site, and its P atom bonds to a surface Si atom that is bonded to its site", "bonds_to_form": ["H147–Si15", "P146–Si12"], "bonds_to_break": ["P146–H147"], "bonds_free_to_break_or_stay": ["Si11–Si12"]}, "outcome": "Two saddles were found on the path.", "values": [{"quantity": "barrier", "definition": "The energy of saddle 1 less that of the surface before the step. It's the path's largest rise from a minimum to a later saddle. The path itself starts 0.21 eV above the latter, and no barrier between those two was calculated.", "eV": {"r²SCAN+rVV10": 0.85, "HSE06-D3(BJ)": 1.03, "rev-vdW-DF2": 0.94, "RPBE": 0.97}, "agreement": "The slab's 3 methods with dispersion span 0.18 eV, or 21% of r²SCAN+rVV10's value.", "zero_point_term_to_add_eV": {"r²SCAN+rVV10": -0.11}}, {"quantity": "reverse barrier", "definition": "The energy of saddle 1 less that of the path's end. It's the largest such rise on the way back from the path's end.", "eV": {"r²SCAN+rVV10": 0.91, "HSE06-D3(BJ)": 1.01, "rev-vdW-DF2": 0.75, "RPBE": 0.66}, "agreement": "The slab's 3 methods with dispersion span 0.26 eV, or 29% of r²SCAN+rVV10's value.", "zero_point_term_to_add_eV": {"r²SCAN+rVV10": -0.11}}, {"quantity": "reaction energy", "definition": "The energy of the path's end less that of the surface before the step. It's negative where the step releases energy. The product is the minimum in which this path ends, and may not be the lowest.", "eV": {"r²SCAN+rVV10": -0.07, "HSE06-D3(BJ)": 0.02, "rev-vdW-DF2": 0.19, "RPBE": 0.31}, "agreement": "The slab's 3 methods with dispersion disagree on the sign, and span 0.26 eV. RPBE, without dispersion, has the opposite sign to r²SCAN+rVV10.", "zero_point_term_to_add_eV": {"r²SCAN+rVV10": 0.0}}, {"quantity": "reaction energy to the lowest product found", "definition": "The same equation's energy, to the lowest product of a separate search over sites and conformers, which was built by rule and relaxed by DFT. No path to that product was calculated. This case's series take this value. Its route or site, before it relaxed: the group's P atom bridges to a Si atom of the next dimer along the row, and what it loses takes that dimer's other atom. In it Si15 is bonded to Si27, P146, Si31 and Ge16; Ge16 is bonded to H147, Ge28, Si15 and Ge32; P146 is bonded to H148, Si15 and Si11; H147 is bonded to Ge16.", "eV": {"r²SCAN+rVV10": -0.44, "HSE06-D3(BJ)": -0.36, "rev-vdW-DF2": -0.34, "RPBE": -0.29}, "agreement": "The slab's 3 methods with dispersion agree on the sign, and span 0.10 eV, or 23% of r²SCAN+rVV10's value. RPBE, without dispersion, has the same sign as r²SCAN+rVV10."}], "rate_constants": {"about": "log₁₀ of rates in s⁻¹ over one saddle at one site, by harmonic transition-state theory. Each takes its method's energies, and r²SCAN+rVV10's quantum vibrations of the atoms that the zero-point terms cover, with those under 50 cm⁻¹ raised to that. The spread is that of the methods with dispersion. It isn't the whole error, since tunnelling, other paths, anharmonic motion and the other atoms' entropy are left out. None is given where a barrier is too low for the theory, or from a molecule that the method binds by under 3kT. They haven't been checked against measurements, and aren't rates of growth or etching.", "tables": [{"of": "From the surface before the step over saddle 1.", "rates": [{"celsius": 400, "log10_per_second": {"r²SCAN+rVV10": 6.8, "HSE06-D3(BJ)": 5.5, "rev-vdW-DF2": 6.1, "RPBE": 5.9}, "spread_in_decades": 1.3}, {"celsius": 600, "log10_per_second": {"r²SCAN+rVV10": 8.2, "HSE06-D3(BJ)": 7.1, "rev-vdW-DF2": 7.6, "RPBE": 7.4}, "spread_in_decades": 1.1}, {"celsius": 800, "log10_per_second": {"r²SCAN+rVV10": 9.0, "HSE06-D3(BJ)": 8.2, "rev-vdW-DF2": 8.6, "RPBE": 8.4}, "spread_in_decades": 0.8}, {"celsius": 1000, "log10_per_second": {"r²SCAN+rVV10": 9.6, "HSE06-D3(BJ)": 8.9, "rev-vdW-DF2": 9.2, "RPBE": 9.1}, "spread_in_decades": 0.7}]}, {"of": "Backwards from the path's end over saddle 1.", "rates": [{"celsius": 400, "log10_per_second": {"r²SCAN+rVV10": 7.2, "HSE06-D3(BJ)": 6.4, "rev-vdW-DF2": 8.4, "RPBE": 9.1}, "spread_in_decades": 2.0}, {"celsius": 600, "log10_per_second": {"r²SCAN+rVV10": 8.6, "HSE06-D3(BJ)": 8.1, "rev-vdW-DF2": 9.6, "RPBE": 10.1}, "spread_in_decades": 1.5}, {"celsius": 800, "log10_per_second": {"r²SCAN+rVV10": 9.6, "HSE06-D3(BJ)": 9.1, "rev-vdW-DF2": 10.4, "RPBE": 10.8}, "spread_in_decades": 1.3}, {"celsius": 1000, "log10_per_second": {"r²SCAN+rVV10": 10.2, "HSE06-D3(BJ)": 9.8, "rev-vdW-DF2": 10.9, "RPBE": 11.2}, "spread_in_decades": 1.1}]}]}, "notes": ["Where two minima follow each other on the path, the saddle between them wasn't located. They can differ in conformation or in bonding.", "Some of this surface's bare mixed dimers have Si up, as a row's tilts were started alternating. ", "HSE06-D3(BJ)'s values are less sure, since the program warned of the surface before the step, saddle 1, saddle 2 and the path's end (dispersion reference change)."], "states": {"about": "All of these are r²SCAN+rVV10's, unless a key names another method. An atom's number is its place in the cell, and a bonded neighbour is any atom within about 1.3 times the sum of the covalent radii, which at a saddle can be a mere contact. Energies count from the surface before the step, with any arriving gas far away. An imaginary wavenumber is from DFT's curvature along a direction that the optimiser's model gave, so its size is a lower limit. Stiff vibrations are the harmonic ones above 1300 cm⁻¹, of the atoms around the reacting bonds alone. Bader's charges are left out where their basins were doubtful, and on a slab with covalent bonds between like atoms, where their signs can mislead. Löwdin's are on another scale, and are too positive by the electrons that their orbitals miss, as their mean shows. Atoms' moments are Hirshfeld's. A slab's gap and edges are those of the whole thin slab at its k-points, surface states and underside included, so they aren't the material's own. Those points omit Γ, so they can overstate even the slab's gap, and serve only to compare states. The dipole is the whole cell's, and is positive where its positive end is on top.", "in_order": [{"state": "the surface before the step", "is": "a minimum", "energy_eV": 0.0, "lengths_Å": {"H147–Si15": 3.27, "P146–Si12": 3.79, "P146–H147": 1.42, "Si11–Si12": 2.39}, "stiff_vibrations_per_cm": [2169, 2351, 2362], "bonded_neighbours_Å": {"Si11": "P146 2.27, Si27 2.35, Si12 2.39, Ge23 2.40", "Si12": "H145 1.49, Ge24 2.38, Ge28 2.38, Si11 2.39", "Si15": "Si31 2.37, Si27 2.39, Ge16 2.38", "P146": "H148 1.42, H147 1.42, Si11 2.27", "H147": "P146 1.42"}, "loewdin_charges_e": {"Si11": 0.15, "Si12": 0.22, "Si15": -0.12, "P146": -0.01, "H147": 0.05, "mean of all atoms": 0.04}, "gap_eV": {"r²SCAN+rVV10": 0.8, "HSE06-D3(BJ)": 1.19}, "band_edges_from_the_vacuum_eV": {"r²SCAN+rVV10": {"highest_filled": -5.23, "lowest_empty": -4.43}, "HSE06-D3(BJ)": {"highest_filled": -5.38, "lowest_empty": -4.19}}, "dipole_e_Å": -0.18}, {"state": "the path's start", "is": "a minimum", "energy_eV": 0.21, "lengths_Å": {"H147–Si15": 3.55, "P146–Si12": 3.82, "P146–H147": 1.42, "Si11–Si12": 2.39}}, {"state": "saddle 1", "is": "a saddle", "energy_eV": 0.85, "lengths_Å": {"H147–Si15": 1.69, "P146–Si12": 3.78, "P146–H147": 1.85, "Si11–Si12": 2.39}, "angles_deg": {"P146–H147–Si15": 144, "H147–P146–Si12": 88, "Si11–Si12–P146": 35}, "imaginary_wavenumber_per_cm": 1033, "stiff_vibrations_per_cm": [2166, 2334], "bonded_neighbours_Å": {"Si11": "P146 2.27, Si27 2.34, Si12 2.39, Ge23 2.44", "Si12": "H145 1.49, Ge24 2.37, Ge28 2.37, Si11 2.39", "Si15": "H147 1.69, Si27 2.33, Si31 2.36, Ge16 2.43", "P146": "H148 1.43, Si11 2.27", "H147": "Si15 1.69"}, "loewdin_charges_e": {"Si11": 0.13, "Si12": 0.22, "Si15": 0.13, "P146": 0.0, "H147": -0.02, "mean of all atoms": 0.03}, "moments_muB": {"cell": 0.0, "Ge16": 0.52, "P146": -0.43, "Si15": -0.18}, "gap_eV": {"r²SCAN+rVV10": 0.71, "HSE06-D3(BJ)": 1.07}, "dipole_e_Å": -0.18}, {"state": "intermediate 1", "is": "a minimum", "energy_eV": 0.25, "lengths_Å": {"H147–Si15": 1.49, "P146–Si12": 3.84, "P146–H147": 3.82, "Si11–Si12": 2.39}}, {"state": "intermediate 2", "is": "a minimum", "energy_eV": 0.26, "lengths_Å": {"H147–Si15": 1.49, "P146–Si12": 3.85, "P146–H147": 3.91, "Si11–Si12": 2.41}}, {"state": "saddle 2", "is": "a saddle", "energy_eV": 0.68, "lengths_Å": {"H147–Si15": 1.49, "P146–Si12": 2.63, "P146–H147": 4.2, "Si11–Si12": 2.49}, "angles_deg": {"P146–H147–Si15": 91, "H147–P146–Si12": 93, "Si11–Si12–P146": 51}, "imaginary_wavenumber_per_cm": 187, "stiff_vibrations_per_cm": [2122, 2166, 2321], "bonded_neighbours_Å": {"Si11": "P146 2.21, Si27 2.33, Si12 2.49, Ge23 2.38", "Si12": "H145 1.49, Ge24 2.38, Ge28 2.41, Si11 2.49, P146 2.63", "Si15": "H147 1.49, Si31 2.34, Si27 2.34, Ge16 2.44", "P146": "H148 1.43, Si11 2.21, Si12 2.63", "H147": "Si15 1.49"}, "loewdin_charges_e": {"Si11": 0.21, "Si12": 0.27, "Si15": 0.18, "P146": -0.08, "H147": -0.04, "mean of all atoms": 0.04}, "moments_muB": {"cell": 0.0, "Ge16": 0.53, "P146": -0.39, "Si11": -0.16}, "gap_eV": {"r²SCAN+rVV10": 0.36, "HSE06-D3(BJ)": 0.69}, "dipole_e_Å": -0.17}, {"state": "the path's end", "is": "a minimum", "energy_eV": -0.07, "lengths_Å": {"H147–Si15": 1.49, "P146–Si12": 2.27, "P146–H147": 4.33, "Si11–Si12": 3.5}, "stiff_vibrations_per_cm": [2130, 2163, 2331], "bonded_neighbours_Å": {"Si11": "P146 2.25, Si27 2.32, Ge23 2.37", "Si12": "H145 1.50, P146 2.27, Ge24 2.36, Ge28 2.37", "Si15": "H147 1.49, Si31 2.34, Si27 2.35, Ge16 2.44", "P146": "H148 1.43, Si11 2.25, Si12 2.27", "H147": "Si15 1.49"}, "loewdin_charges_e": {"Si11": 0.13, "Si12": 0.32, "Si15": 0.18, "P146": -0.07, "H147": -0.04, "mean of all atoms": 0.04}, "moments_muB": {"cell": 0.0, "Si11": 0.57, "Ge16": -0.54}, "gap_eV": {"r²SCAN+rVV10": 0.66, "HSE06-D3(BJ)": 1.03}, "dipole_e_Å": -0.15}]}, "structures": {"about": "Positions in Å of the reacting groups and the atoms that hold them, with the vacuum along +z. The slab is periodic in its plane, so two bonded atoms may be printed a cell apart. The minima and saddles are r²SCAN+rVV10's.", "the path's start": "Si11 8.40 7.73 15.32; Si12 10.79 7.73 15.33; Si15 8.48 11.52 15.19; Ge16 10.85 11.59 15.22; Ge23 7.83 5.70 14.18; Ge24 11.49 5.81 14.12; Si27 7.84 9.60 14.03; Ge28 11.46 9.58 14.00; Si31 7.82 13.42 14.02; H145 11.37 7.78 16.70; P146 7.62 7.69 17.45; H147 7.86 9.07 17.68; H148 6.27 7.90 17.06", "saddle 1": "Si11 8.41 7.86 15.31; Si12 10.80 7.78 15.31; Si15 8.44 11.39 15.24; Ge16 10.86 11.55 15.27; Ge23 7.80 5.75 14.27; Ge24 11.49 5.83 14.14; Si27 7.89 9.61 13.84; Ge28 11.47 9.61 13.95; Si31 7.80 13.36 14.11; H145 11.38 7.85 16.68; P146 7.72 8.80 17.27; H147 7.96 10.50 16.61; H148 6.37 8.89 16.82", "saddle 2": "Si11 8.43 7.76 15.20; Si12 10.91 7.71 15.39; Si15 8.45 11.56 15.29; Ge16 10.89 11.57 15.28; Ge23 7.83 5.68 14.19; Ge24 11.48 5.79 14.11; Si27 7.82 9.68 14.04; Ge28 11.44 9.60 13.98; Si31 7.83 13.41 14.00; H145 11.92 7.82 16.48; P146 9.11 7.62 17.30; H147 7.86 11.58 16.66; H148 9.32 9.03 17.40", "the path's end": "Si11 7.91 7.74 15.38; Si12 11.40 7.74 15.46; Si15 8.44 11.54 15.28; Ge16 10.88 11.58 15.27; Ge23 7.78 5.69 14.21; Ge24 11.52 5.80 14.11; Si27 7.80 9.65 14.05; Ge28 11.49 9.60 13.99; Si31 7.83 13.40 14.00; H145 12.64 7.77 16.31; P146 9.62 7.62 16.84; H147 7.86 11.57 16.66; H148 9.63 9.00 17.20"}, "notes_on_the_results": {"doubts": ["In at least one state a bare dimer is flat, with opposed spins, where the clean face's are buckled. ", "The program warned of the lowest product in HSE06-D3(BJ) (dispersion reference change)."]}, "run_times": ["relaxations with the learned potential PET-MAD and D3(BJ) (148 atoms): 81 s on 8 vCPUs (AMD EPYC).", "r²SCAN+rVV10 relaxation in our DFT code, with the learned potential PET-MAD choosing the steps, 14 runs (148 atoms): 89 to 321 s each on 16 vCPUs (AMD EPYC, Intel Xeon).", "r²SCAN+rVV10 single point in our DFT code, with a search for lower electronic states, 24 runs (148 atoms): 211 to 996 s each on 16 vCPUs (AMD EPYC, Intel Xeon, Intel Xeon 6975P-C).", "search for the step's paths with the learned potential PET-MAD and D3(BJ) (148 atoms): 4,313 s on 16 vCPUs (AMD EPYC).", "r²SCAN+rVV10 search for saddles and their ends in our DFT code, with the learned potential PET-MAD choosing the steps, 2 runs (148 atoms): 3,508 to 8,719 s each on 16 vCPUs (AMD EPYC, Intel Xeon).", "rev-vdW-DF2 single point in our DFT code, with a search for lower electronic states, 2 runs (148 atoms): 103 to 198 s each on 16 vCPUs (AMD EPYC, Intel Xeon 6975P-C).", "RPBE single point in our DFT code, with a search for lower electronic states, 2 runs (148 atoms): 75 to 175 s each on 16 vCPUs (AMD EPYC).", "HSE06-D3(BJ) single point in our DFT code, with a search for lower electronic states (148 atoms): 915 s on 16 vCPUs (AMD EPYC).", "rev-vdW-DF2 single points on 3 structures in our DFT code, with a search for lower electronic states (148 atoms): 717 s on 16 vCPUs (AMD EPYC).", "RPBE single points on 3 structures in our DFT code, with a search for lower electronic states (148 atoms): 538 s on 16 vCPUs (AMD EPYC).", "HSE06-D3(BJ) single points on 3 structures in our DFT code, with a search for lower electronic states (148 atoms): 2,293 s on 32 vCPUs (Intel Xeon).", "r²SCAN+rVV10 force constants by finite differences in our DFT code, 4 runs (148 atoms): 2,094 to 12,243 s each on 16 vCPUs (AMD EPYC, Intel Xeon).", "search for the lowest product with the learned potential PET-MAD and D3(BJ) (148 atoms): 453 s on 16 vCPUs (AMD EPYC).", "HSE06-D3(BJ) single point in our DFT code, with a search for lower electronic states (148 atoms): 35 s on one H100."]}